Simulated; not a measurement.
{"formula": "Ba3Fe2RuO9", "space_group": "P6_3mc", "property": "relaxed structure and formation energy", "method": {"name": "r²SCAN+U (U = 2.5 eV on Fe)", "program": "dft", "known_error": "On oxides and halides with a U in our tests, it missed measured formation enthalpies by 0.03 eV per atom and volumes by 1% on average. Its competing phases and elements may have used any of our builds. Put on one zero, their energies agreed within 0.13 meV per atom in nine of ten, but about one magnetic run in fifty ended in another state."}, "notes": ["A learned potential took the relaxation's first steps, and DFT finished it. No distortion of lower symmetry was looked for, except any that an order of spins or orbitals brings, so the crystal may be unstable against one.", "The hull is built from a list of measured and predicted phases of these elements, in the same method. Most of those were relaxed by a learned potential and then loosely by DFT, which in a few left the potential's cell as it was.", "The energies of the metals with a U, and of O₂, F₂ and Cl₂, each have a shift that is fitted to measured formation enthalpies.", "The states at the Fermi level are averaged over about 0.1 eV.", "A label such as Ba1 counts that element's sites, in the structure's order.", "The formation energy is relative to bcc Ba, Fe's fitted energy, hcp Ru and O₂'s fitted energy.", "Our list of phases has no other structure of this formula, so none was compared.", "The calculation leaves out spin–orbit coupling, which is strong on Ru, and can change or remove the moments, and with them the order and any gap.", "r²SCAN+U can choose the wrong magnetic order, or give one to a crystal that really has none."], "caution": "Some of these results are doubtful; see the notes after them.", "structure": {"cell": {"a": 5.742, "c": 14.094}, "sites": [["Ba", "2a", 0, 0, 0], ["Ba", "2b", "1/3", "2/3", 0.1564], ["Ba", "2b", "1/3", "2/3", 0.8409], ["Fe", "2a", 0, 0, 0.2418], ["Fe", "2b", "1/3", "2/3", 0.6044], ["Ru", "2b", "1/3", "2/3", 0.4091], ["O", "6c", 0.1711, 0.8289, 0.3352], ["O", "6c", 0.1657, 0.8343, 0.6698], ["O", "6c", 0.485, 0.515, 0.4956]], "relaxed_in": "r²SCAN+U (U = 2.5 eV on Fe)", "before_relaxation": {"source": "a guess, made by putting other elements into another crystal's structure, and relaxing or resizing it with learned potentials", "space_group": "P6_3mc", "cell": {"a": 5.688, "c": 13.931}, "sites": [["Ba", "2a", 0, 0, 0], ["Ba", "2b", "1/3", "2/3", 0.1537], ["Ba", "2b", "1/3", "2/3", 0.8342], ["Fe", "2a", 0, 0, 0.244], ["Fe", "2b", "1/3", "2/3", 0.5948], ["Ru", "2b", "1/3", "2/3", 0.4044], ["O", "6c", 0.167, 0.833, 0.3302], ["O", "6c", 0.1713, 0.8287, 0.6656], ["O", "6c", 0.482, 0.518, 0.4996]]}}, "values": {"formation_energy_eV_per_atom": -2.244, "energy_above_hull_meV_per_atom": 0, "band_gap_eV": 0.0, "states_at_fermi_level_per_eV_per_atom": 0.38, "unenhanced_sommerfeld_coefficient_mJ_per_K2_per_mol_of_atoms": 0.9, "density_g_per_cm3": 6.34, "volume_Å3_per_atom": 13.41, "magnetic_order": "antiferromagnetic", "kind_of_order_is_decided_in_this_method": false, "net_moment_μB_per_formula_unit": 0.0, "dimensions_of_bonding": 3, "is_polar": true, "nearest_neighbours_Å": {"Fe–O": 1.91, "Ru–O": 1.92, "Ba–O": 2.83}, "neighbours": {"Ba1 and Ba3": "12 O at 2.83 to 2.93 Å", "Ba2": "12 O (6 at 2.88, 3 at 2.90 and 3 at 2.99 Å) [BaO₁₂ cuboctahedron]", "Fe1": "6 O (3 at 1.94 and 3 at 2.15 Å) [FeO₆ octahedron, uneven bonds, angles 86 to 95°]", "Fe2": "6 O (3 at 1.91 and 3 at 2.15 Å) [FeO₆ octahedron, uneven bonds, angles 75 to 99°]", "Ru": "6 O (3 at 1.92 and 3 at 1.94 Å) [RuO₆ octahedron, angles 85 to 93°]", "O1 and O3": "1 Ru at 1.92 to 1.94 Å, 1 Fe at 2.15 Å (Ru–O–Fe 84 to 175°) and 4 Ba at 2.83 to 2.99 Å", "O2": "2 Fe at 1.91 and 1.94 Å (177° apart) and 4 Ba (2 at 2.88, 1 at 2.91 and 1 at 2.93 Å)"}, "shortest_distances_of_other_pairs_Å": {"Fe–Ru": 2.75, "Ba–Fe": 3.33, "Ba–Ru": 3.45, "Fe–Fe": 3.84, "Ba–Ba": 3.98}, "lowest_mixture_of_other_formulas": [{"formula": "Ba2FeRuO6", "space_group": "Fm-3m", "share_of_atoms": 0.667, "formation_energy_eV_per_atom": -2.259, "structure_is_from": "our own calculations"}, {"formula": "BaFeO3", "space_group": "R3m", "share_of_atoms": 0.333, "formation_energy_eV_per_atom": -2.208}], "energy_above_that_mixture_meV_per_atom": -2}, "notes_on_the_results": {"notes": ["Through its 12 O, Ba1 shares faces with 6 Ba, 5 Fe and 3 Ru, and corners with 12 Ba. Through its 12 O, Ba2 shares faces with 7 Ba, 6 Fe and 1 Ru, and corners with 9 Ba and 3 Ru. Through its 12 O, Ba3 shares faces with 7 Ba, 4 Fe and 3 Ru, and corners with 9 Ba and 3 Fe. Through its 6 O, Fe1 shares faces with 8 Ba, and corners with 3 Fe (Fe–O–Fe 177°) and 3 Ru. Through its 6 O, Fe2 shares faces with 7 Ba and 1 Ru, and corners with 3 Ba and 3 Fe (Fe–O–Fe 177°). Through its 6 O, Ru shares faces with 7 Ba and 1 Fe, and corners with 3 Ba and 3 Fe.", "The relaxed crystal is itself among the listed phases, one built by analogy with a form of Ba₃Fe₂WO₉.", "The magnetic order is undecided, since the lowest states are too close to rank with confidence.", "Against the structure on which the magnetic orders were first compared, the lowest one's relaxation shifts atoms by up to 0.06 Å.", "Occupations of the d shells' natural orbitals, out of 1 for each spin, with U = 2.5 eV on Fe: Fe1, majority 1.00 × 3, 0.98 × 2 and minority 0.26 × 2, 0.12 × 3; Fe2, majority 1.00, 0.99 × 2, 0.97 × 2 and minority 0.27 × 2, 0.14, 0.13 × 2.", "The electrons with a U may settle in several states, and this is the lowest that a search found in this cell.", "Any gap is under 0.05 eV. Its Fermi level lies about 0.1 eV below a gap of about 0.7 eV, with 2 holes between them for every 30 atoms.", "The crystal comes out as a metal with its U, which suits insulators: a U favours moments, and an order of charges or orbitals that would open a gap can be missed."]}, "run_times": {"relaxation_and_ground_state": ["The learned potential PET-OMat, first guess at the structure, which DFT may not use (30 atoms): 12 s on 4 vCPUs (AMD EPYC).", "r²SCAN+U single point, 6 runs (30 atoms): from 28 s (32 k-points, spin-polarised, light settings) to 43 s (32 k-points, spin-polarised) on 4 vCPUs (AMD EPYC), summing to 3.6 min.", "r²SCAN+U single point, 41 runs (spin-polarised): from 15 s (30 atoms, 108 k-points, light settings) to 80 s (60 atoms, 54 k-points, light settings) on 16 vCPUs, summing to 25 min.", "r²SCAN+U search for the lowest filling of the orbitals, 2 runs (30 atoms, 9 k-points, spin-polarised, light settings): 26 s to 2.6 min each on 4 vCPUs (AMD EPYC).", "r²SCAN+U relaxation, 8 runs (spin-polarised): from 57 s (30 atoms, 147 k-points, 8 steps) to 2.1 min (60 atoms, 30 k-points, 8 steps) on 16 vCPUs (AMD EPYC), summing to 10 min.", "r²SCAN+U single point with band energies (30 atoms, 324 k-points, bands at 99 k-points, spin-polarised): 1.8 min on 16 vCPUs (AMD EPYC).", "Together these used 10 vCPU-hours."]}}